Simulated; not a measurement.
{"formula": "RbPd2S3", "space_group": "R-3m", "property": "effective masses", "method": {"name": "r²SCAN without spin–orbit coupling or phonons, as the bare bands' conductivity masses, averaged over each edge's carriers at 300 K", "program": "The DFT code and BoltzTraP2 26.3.1", "known_error": "In our tests against HSE06 with spin–orbit coupling, r²SCAN's mean masses were 8% off for the electrons of 12 semiconductors and 13% off for the holes of nine, which were mostly too light."}, "notes": ["A carrier's mass is the harmonic mean over directions.", "The distance to the next band is the least at one k-point, among the states within 0.1 eV of the edge.", "Coordinates of k are in the reciprocal axes of the conventional cell.", "The remaining notes are on the crystal's structure and ground state.", "The gap in r²SCAN is typically 20 to 30% too narrow, by our tests."], "caution": "Some of these results are doubtful; see the notes after them.", "values": {"electron_mass_mₑ": 0.52, "electron_masses_by_direction_mₑ": {"in the ab plane": 0.4, "along c": 1.2}, "electron_density_of_states_mass_mₑ": 1.2, "effective_density_of_conduction_states_at_300_K_per_cm3": 3.4e+19, "conduction_bottom_at": "zone-boundary point k = (0, 0.5, 1)", "distance_to_the_next_conduction_band_eV": 0.46, "hole_mass_mₑ": 3.0, "hole_masses_by_direction_mₑ": {"in the ab plane": 2.4, "along c": 5.4}, "hole_density_of_states_mass_mₑ": 9.6, "effective_density_of_valence_states_at_300_K_per_cm3": 7.5e+20, "valence_top_at": "near k = (0.24, 0.24, 1.5)", "distance_to_the_next_valence_band_eV": 0.0}, "structure": {"cell": {"a": 7.005, "c": 20.395}, "sites": [["Rb", "6c", 0, 0, 0.1942], ["Pd", "3a", 0, 0, 0], ["Pd", "9e", 0.5, 0, 0], ["S", "18h", 0.1633, 0.8367, 0.6068]], "relaxed_in": "r²SCAN", "starting_structure": "a calculated one from the Alexandria database"}, "ground_state": {"method": "r²SCAN", "program": "dft", "energy_above_hull_meV_per_atom": 0, "magnetic_order": "none"}, "notes_on_the_results": {"notes": ["HSE06 puts the valence top at zone-boundary point k = (0, 0.5, 1), so the holes' masses may differ from these."]}, "run_times": {"this_property": ["r²SCAN single point with band energies (12 atoms, 50 k-points, bands at 28 k-points): 13 s on 4 vCPUs (Intel Xeon).", "r²SCAN single point with band energies, 5 runs (12 atoms, 50 k-points): from 11 s (bands at 168 k-points) to 21 s (bands at 320 k-points) on 16 vCPUs (Intel Xeon), summing to 78 s.", "BoltzTraP2, band interpolation and Boltzmann transport (12 atoms, 7 bands, 680 irreducible k-points): 13 s on 4 vCPUs (AMD EPYC).", "Together these used 23 vCPU-minutes."]}}